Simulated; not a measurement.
{"material": "amorphous MgO on SiGe₃", "family": "amorphous insulators on silicon, germanium and other cubic channels", "design": {"channel": "SiGe3", "host": "Mg", "guest": null, "share": 0.4, "nitrogen": 0}, "what": "one periodic stack of amorphous MgO and SiGe₃(001), with two interfaces", "formula": "Mg78Ge64O94Si24", "method": "A stack is periodic, with two abrupt interfaces on SiGe₃(001), and has no native oxide, interlayer, hydrogen or fixed charge. The insulator has just enough extra anions to take the electrons of the faces' cut bonds. The channel is an unstrained, ordered cell of eight atoms, and not a random alloy. The insulator was melted and quenched between the faces by the learned potential PET-MAD, with every mass set to 25 u, under restraints that keep the channel whole, its back bonds free of anions, the anions apart and the film unpolarised. Then r²SCAN relaxed it for up to about eight steps at one k-point, with the channel's inner planes held, and lined up the two sides by the potentials at their atoms. The insulator's edges are medians over 6 cells of the glass alone, which PET-MAD quenched and r²SCAN relaxed. They are from PBE0 with 1/ε∞ of exact exchange, in one snapshot of PET-MAD's zero-point and 300 K vibrations. The channel's edges are HSE06's at r²SCAN's lattice, with the valence edge raised as spin–orbit coupling raises r²SCAN's. The code is our DFT code, but for the channel's lattice and spin–orbit shift and the glass's ε∞, which are VASP's.", "check_against_measurements": {"summary": "This method failed its check, against internal photoemission from one group on 12 channels and photoemission from seven groups on silicon. Between channels, a change in the insulator's conduction edge over the channel's valence edge was 0.68 eV off (root mean square), where 0.5 was allowed and predicting no change gives 0.70. A change of insulator was 0.69 eV off for electrons, against 0.64, and 0.87 for holes, against 0.92. Without silica, both were about twice as far off as predicting no change. Against internal photoemission, the conduction edges of insulators other than silica lay 0.5 eV too low on silicon, on average, and 0.5 eV too high on germanium. Barriers for holes were 0.7 eV too high on average, and Al₂O₃'s and HfO₂'s on silicon 0.9 to 2.3 eV too high. Nine of the alloy channels weren't compared, SiGe among them. The channel's gap, which the barrier for electrons subtracts, is unchecked, as are the density, the permittivity and the bonds.", "properties": {}}, "caveats": ["The potential feels no long-range field, and it sets where the ions near the interface end up, and so the interface's dipole. Melting eight pairs again in r²SCAN moved their mean barriers by up to 0.7 eV, and the standard errors leave that out.", "A stack has a gap if r²SCAN gives it over 0.3 eV at its one k-point. The others are averaged in, and the mean is unsound if they are the majority.", "By our own rule, a cell is partly crystallised if its cations' strongest Bragg peak is over half a perfect crystal's. Glassy ones have 0.15 to 0.4 of it, and some lie between.", "The hybrid's gaps of these glasses can miss those of real films by about 2 eV either way. Silica's is 9.9 eV against a measured 8.9 (Afanas'ev and Stesmans, 2000)."], "this_stack": {"electron_barrier_ev": 2.292, "hole_barrier_ev": 2.551, "r2scan_gap_at_one_k_point_ev": 1.223}, "mean_of_all_stacks": {"electron_barrier_ev": 1.862, "hole_barrier_ev": 2.981, "percent_with_a_gap": 100.0}, "partly_crystallised": false, "strongest_bragg_peak_of_the_cations": 0.2, "mean_atom_of_the_channel_faces": {"bonds_to_insulator_anions": 2.0, "bonds_to_insulator_cations": 0.125, "bonds_along_the_face": 0.0, "share_with_under_four_bonds": 0.0}, "largest_force_left_ev_angstrom": 0.134, "quench_ps": 14.1, "structure_from_learned_potential": {"lattice_angstrom": [[11.229, 0.0, 0.0], [0.0, 11.229, 0.0], [0.0, 0.0, 31.949]], "sites_fractional": [["Ge", 0.0342, 0.0063, 0.4355], ["Ge", 0.2253, 0.2349, 0.4334], ["Ge", 0.993, 0.4912, 0.4348], ["Ge", 0.2964, 0.7812, 0.4403], ["Ge", 0.5126, 0.0056, 0.4409], ["Ge", 0.7996, 0.2534, 0.4356], ["Ge", 0.5408, 0.5023, 0.4415], ["Ge", 0.7349, 0.7372, 0.4364], ["Ge", 0.3798, 0.1246, 0.3961], ["Ge", 0.386, 0.6148, 0.3998], ["Ge", 0.8899, 0.1104, 0.3902], ["Ge", 0.8763, 0.6285, 0.3933], ["Si", 0.1249, 0.3774, 0.3902], ["Si", 0.1496, 0.8752, 0.3937], ["Si", 0.6458, 0.3687, 0.3958], ["Si", 0.631, 0.8822, 0.3942], ["Si", 0.2573, 0.0042, 0.3507], ["Si", 0.2536, 0.503, 0.3527], ["Si", 0.751, 0.9986, 0.3505], ["Si", 0.753, 0.4996, 0.3513], ["Ge", 0.0031, 0.2512, 0.3488], ["Ge", 0.0087, 0.7563, 0.3528], ["Ge", 0.5057, 0.2548, 0.3535], ["Ge", 0.502, 0.7517, 0.3534], ["Ge", 0.1264, 0.1236, 0.3075], ["Ge", 0.3736, 0.3764, 0.3075], ["Ge", 0.1264, 0.6236, 0.3075], ["Ge", 0.3736, 0.8764, 0.3075], ["Ge", 0.6264, 0.1236, 0.3075], ["Ge", 0.8736, 0.3764, 0.3075], ["Ge", 0.6264, 0.6236, 0.3075], ["Ge", 0.8736, 0.8764, 0.3075], ["Ge", 0.0014, 0.9986, 0.2626], ["Ge", 0.2486, 0.2514, 0.2626], ["Ge", 0.0014, 0.4986, 0.2626], ["Ge", 0.2486, 0.7514, 0.2626], ["Ge", 0.5014, 0.9986, 0.2626], ["Ge", 0.7486, 0.2514, 0.2626], ["Ge", 0.5014, 0.4986, 0.2626], ["Ge", 0.7486, 0.7514, 0.2626], ["Ge", 0.3736, 0.1236, 0.2187], ["Ge", 0.3736, 0.6236, 0.2187], ["Ge", 0.8736, 0.1236, 0.2187], ["Ge", 0.8736, 0.6236, 0.2187], ["Si", 0.1264, 0.3764, 0.2187], ["Si", 0.1264, 0.8764, 0.2187], ["Si", 0.6264, 0.3764, 0.2187], ["Si", 0.6264, 0.8764, 0.2187], ["Si", 0.2486, 0.9986, 0.1757], ["Si", 0.2486, 0.4986, 0.1757], ["Si", 0.7486, 0.9986, 0.1757], ["Si", 0.7486, 0.4986, 0.1757], ["Ge", 0.0014, 0.2514, 0.1757], ["Ge", 0.0014, 0.7514, 0.1757], ["Ge", 0.5014, 0.2514, 0.1757], ["Ge", 0.5014, 0.7514, 0.1757], ["Ge", 0.1264, 0.1236, 0.1318], ["Ge", 0.3736, 0.3764, 0.1318], ["Ge", 0.1264, 0.6236, 0.1318], ["Ge", 0.3736, 0.8764, 0.1318], ["Ge", 0.6264, 0.1236, 0.1318], ["Ge", 0.8736, 0.3764, 0.1318], ["Ge", 0.6264, 0.6236, 0.1318], ["Ge", 0.8736, 0.8764, 0.1318], ["Ge", 0.0017, 0.0042, 0.0859], ["Ge", 0.2429, 0.2587, 0.0847], ["Ge", 0.0004, 0.5035, 0.0852], ["Ge", 0.2512, 0.7495, 0.0865], ["Ge", 0.4957, 0.0097, 0.0869], ["Ge", 0.7498, 0.2499, 0.0864], ["Ge", 0.5037, 0.503, 0.0854], ["Ge", 0.7428, 0.7544, 0.0865], ["Ge", 0.3667, 0.1307, 0.0414], ["Ge", 0.3825, 0.6352, 0.0398], ["Ge", 0.8823, 0.1375, 0.04], ["Ge", 0.8629, 0.6234, 0.0425], ["Si", 0.1374, 0.4002, 0.0383], ["Si", 0.1331, 0.8812, 0.045], ["Si", 0.6303, 0.3761, 0.0433], ["Si", 0.6296, 0.8955, 0.0447], ["Si", 0.2544, 0.9949, 0.9992], ["Si", 0.2897, 0.4995, 0.9925], ["Si", 0.7765, 0.9885, 0.0019], ["Si", 0.7595, 0.4811, 0.9984], ["Ge", 0.9909, 0.2936, 0.9964], ["Ge", 0.9908, 0.7641, 0.006], ["Ge", 0.4847, 0.2729, 0.9998], ["Ge", 0.4787, 0.806, 0.0002], ["O", 0.0687, 0.4872, 0.8967], ["O", 0.6288, 0.6726, 0.7263], ["O", 0.2658, 0.5709, 0.9495], ["Mg", 0.2304, 0.5204, 0.5943], ["O", 0.1653, 0.6936, 0.6736], ["Mg", 0.2822, 0.7874, 0.8397], ["Mg", 0.3414, 0.4304, 0.6986], ["O", 0.0295, 0.2709, 0.9436], ["Mg", 0.6667, 0.6781, 0.5232], ["O", 0.1612, 0.5301, 0.7721], ["O", 0.4199, 0.8782, 0.4564], ["O", 0.2574, 0.3043, 0.4803], ["O", 0.1532, 0.1952, 0.7865], ["Mg", 0.0739, 0.948, 0.7655], ["Mg", 0.6472, 0.4393, 0.8996], ["Mg", 0.4653, 0.104, 0.5449], ["O", 0.5342, 0.5733, 0.8898], ["O", 0.4051, 0.0672, 0.794], ["Mg", 0.0047, 0.7518, 0.6944], ["O", 0.3256, 0.9909, 0.5425], ["O", 0.5339, 0.2207, 0.9508], ["Mg", 0.8261, 0.6801, 0.8656], ["Mg", 0.9715, 0.3998, 0.5877], ["Mg", 0.1649, 0.6409, 0.5193], ["Mg", 0.5188, 0.3901, 0.8204], ["Mg", 0.3595, 0.5221, 0.8962], ["O", 0.2991, 0.6788, 0.5974], ["O", 0.7988, 0.5106, 0.8787], ["Mg", 0.0918, 0.538, 0.6604], ["O", 0.2642, 0.6079, 0.8526], ["O", 0.6811, 0.8924, 0.6453], ["Mg", 0.2172, 0.2658, 0.6564], ["O", 0.5767, 0.2922, 0.8709], ["O", 0.0069, 0.2922, 0.5385], ["O", 0.8516, 0.0046, 0.5488], ["Mg", 0.9104, 0.8534, 0.9311], ["O", 0.9959, 0.8742, 0.6465], ["O", 0.0576, 0.548, 0.6004], ["O", 0.0174, 0.7284, 0.9532], ["Mg", 0.8393, 0.9328, 0.6751], ["Mg", 0.5953, 0.2645, 0.6942], ["O", 0.1125, 0.1365, 0.4534], ["O", 0.8365, 0.8037, 0.7191], ["Mg", 0.3344, 0.5558, 0.796], ["O", 0.9709, 0.0406, 0.7226], ["O", 0.9385, 0.323, 0.7234], ["Mg", 0.3322, 0.9255, 0.7633], ["O", 0.09, 0.156, 0.6632], ["O", 0.3348, 0.1623, 0.6298], ["Mg", 0.8508, 0.3504, 0.5183], ["O", 0.5059, 0.6695, 0.6464], ["O", 0.5423, 0.7823, 0.5478], ["Mg", 0.1112, 0.172, 0.727], ["O", 0.0572, 0.766, 0.5468], ["O", 0.8713, 0.4024, 0.9787], ["Mg", 0.244, 0.1015, 0.8295], ["Mg", 0.3744, 0.8774, 0.9134], ["O", 0.5137, 0.5735, 0.7971], ["O", 0.4555, 0.8341, 0.8594], ["O", 0.6495, 0.031, 0.8726], ["Mg", 0.6621, 0.5234, 0.7649], ["Mg", 0.8317, 0.0474, 0.7625], ["O", 0.8554, 0.4965, 0.5549], ["O", 0.4786, 0.8807, 0.7211], ["Mg", 0.5698, 0.0388, 0.7414], ["Mg", 0.3517, 0.0385, 0.6783], ["O", 0.6953, 0.3788, 0.8025], ["O", 0.2314, 0.4387, 0.6476], ["O", 0.9989, 0.4067, 0.8124], ["Mg", 0.8437, 0.4287, 0.6796], ["O", 0.6778, 0.9636, 0.7799], ["O", 0.882, 0.3865, 0.455], ["O", 0.7132, 0.7526, 0.8239], ["Mg", 0.2012, 0.3597, 0.7757], ["O", 0.6233, 0.2218, 0.636], ["Mg", 0.9148, 0.4134, 0.9136], ["O", 0.5937, 0.5468, 0.5629], ["Mg", 0.4126, 0.8581, 0.5204], ["O", 0.7254, 0.0285, 0.9565], ["Mg", 0.4752, 0.6628, 0.5863], ["Mg", 0.9459, 0.6453, 0.5684], ["O", 0.791, 0.7351, 0.5677], ["Mg", 0.1114, 0.9859, 0.6759], ["Mg", 0.2459, 0.0488, 0.5952], ["Mg", 0.5931, 0.3824, 0.5436], ["O", 0.5319, 0.8019, 0.9466], ["O", 0.7615, 0.7806, 0.9106], ["O", 0.8491, 0.181, 0.8027], ["O", 0.2435, 0.2952, 0.7181], ["O", 0.4537, 0.2818, 0.5577], ["O", 0.3575, 0.5944, 0.7169], ["Mg", 0.6493, 0.9112, 0.9179], ["Mg", 0.728, 0.2362, 0.8414], ["O", 0.0149, 0.9523, 0.4866], ["Mg", 0.5869, 0.5271, 0.6738], ["O", 0.992, 0.7017, 0.8442], ["Mg", 0.0102, 0.2314, 0.8188], ["Mg", 0.9337, 0.7409, 0.7846], ["O", 0.3744, 0.3657, 0.7871], ["O", 0.9596, 0.5687, 0.6971], ["Mg", 0.1559, 0.3302, 0.901], ["Mg", 0.9596, 0.1461, 0.905], ["O", 0.8172, 0.1811, 0.4835], ["Mg", 0.9224, 0.1896, 0.677], ["Mg", 0.1402, 0.6583, 0.9149], ["Mg", 0.0943, 0.547, 0.8378], ["O", 0.749, 0.5617, 0.653], ["O", 0.245, 0.4874, 0.5362], ["O", 0.8954, 0.3281, 0.6347], ["Mg", 0.9512, 0.9995, 0.6011], ["O", 0.0913, 0.0338, 0.5668], ["Mg", 0.7126, 0.101, 0.5278], ["Mg", 0.9884, 0.48, 0.752], ["Mg", 0.3367, 0.6671, 0.6603], ["O", 0.5572, 0.0669, 0.4884], ["O", 0.6815, 0.5223, 0.9587], ["O", 0.3537, 0.0617, 0.8847], ["O", 0.6053, 0.0321, 0.5724], ["O", 0.106, 0.1756, 0.8706], ["Mg", 0.5789, 0.7951, 0.6784], ["O", 0.2495, 0.9301, 0.6402], ["O", 0.5106, 0.4267, 0.4875], ["O", 0.1818, 0.9365, 0.8171], ["Mg", 0.986, 0.1143, 0.5244], ["Mg", 0.3681, 0.3779, 0.5173], ["Mg", 0.0388, 0.8773, 0.8486], ["Mg", 0.1675, 0.0119, 0.9049], ["O", 0.8787, 0.886, 0.9913], ["Mg", 0.7386, 0.5725, 0.5943], ["O", 0.0702, 0.78, 0.7493], ["Mg", 0.7714, 0.2404, 0.6077], ["Mg", 0.6737, 0.1641, 0.9186], ["O", 0.9169, 0.9174, 0.804], ["Mg", 0.4861, 0.0035, 0.844], ["O", 0.782, 0.784, 0.4849], ["O", 0.2216, 0.0128, 0.7251], ["O", 0.9849, 0.9732, 0.8977], ["Mg", 0.7963, 0.6393, 0.7062], ["Mg", 0.6714, 0.868, 0.5812], ["O", 0.8353, 0.0831, 0.6368], ["Mg", 0.7039, 0.8007, 0.7628], ["O", 0.358, 0.9036, 0.9793], ["Mg", 0.4247, 0.2266, 0.9002], ["Mg", 0.6326, 0.6656, 0.9302], ["Mg", 0.6554, 0.0569, 0.631], ["O", 0.4665, 0.1449, 0.7101], ["Mg", 0.2057, 0.6779, 0.739], ["Mg", 0.157, 0.9141, 0.527], ["O", 0.8408, 0.5812, 0.7725], ["Mg", 0.8388, 0.4664, 0.8216], ["O", 0.7176, 0.1476, 0.7235], ["O", 0.382, 0.3902, 0.9832], ["Mg", 0.7551, 0.9297, 0.833], ["O", 0.3263, 0.7516, 0.7799], ["Mg", 0.126, 0.3844, 0.5095], ["Mg", 0.5498, 0.691, 0.8421], ["Mg", 0.3633, 0.2029, 0.7547], ["O", 0.4812, 0.3906, 0.6676], ["O", 0.7243, 0.2735, 0.5504], ["O", 0.0673, 0.5338, 0.4805], ["O", 0.3212, 0.3557, 0.8894], ["O", 0.8172, 0.25, 0.8964], ["Mg", 0.4644, 0.7011, 0.747], ["O", 0.2098, 0.8308, 0.8968], ["O", 0.2562, 0.7715, 0.4942], ["Mg", 0.8988, 0.8525, 0.5233], ["O", 0.1811, 0.0561, 0.963], ["Mg", 0.7839, 0.2876, 0.754], ["Mg", 0.4651, 0.2744, 0.6208], ["O", 0.6919, 0.4128, 0.7163], ["O", 0.6336, 0.6253, 0.4599], ["Mg", 0.1613, 0.7896, 0.6193]]}, "structure_after_r2scan": {"lattice_angstrom": [[11.229, 0.0, 0.0], [0.0, 11.229, 0.0], [0.0, 0.0, 31.949]], "sites_fractional": [["Ge", 0.0239, 0.0071, 0.4356], ["Ge", 0.2187, 0.2342, 0.4348], ["Ge", 0.977, 0.4818, 0.4331], ["Ge", 0.2838, 0.7842, 0.4411], ["Ge", 0.4992, 0.9921, 0.4395], ["Ge", 0.7837, 0.247, 0.4358], ["Ge", 0.5268, 0.5007, 0.4415], ["Ge", 0.7228, 0.7304, 0.4371], ["Ge", 0.3742, 0.1246, 0.3972], ["Ge", 0.3746, 0.616, 0.401], ["Ge", 0.8807, 0.1087, 0.3907], ["Ge", 0.8674, 0.6262, 0.3936], ["Si", 0.1197, 0.3747, 0.3906], ["Si", 0.1424, 0.8773, 0.3937], ["Si", 0.6355, 0.3679, 0.3964], ["Si", 0.624, 0.8755, 0.3941], ["Si", 0.254, 0.0034, 0.3505], ["Si", 0.2493, 0.5007, 0.3525], ["Si", 0.7459, 0.9939, 0.3502], ["Si", 0.7484, 0.4959, 0.351], ["Ge", 0.9992, 0.2473, 0.349], ["Ge", 0.0047, 0.7533, 0.3528], ["Ge", 0.5016, 0.2518, 0.353], ["Ge", 0.4962, 0.7466, 0.3529], ["Ge", 0.1264, 0.1236, 0.3075], ["Ge", 0.3736, 0.3764, 0.3075], ["Ge", 0.1264, 0.6236, 0.3075], ["Ge", 0.3736, 0.8764, 0.3075], ["Ge", 0.6264, 0.1236, 0.3075], ["Ge", 0.8736, 0.3764, 0.3075], ["Ge", 0.6264, 0.6236, 0.3075], ["Ge", 0.8736, 0.8764, 0.3075], ["Ge", 0.0014, 0.9986, 0.2626], ["Ge", 0.2486, 0.2514, 0.2626], ["Ge", 0.0014, 0.4986, 0.2626], ["Ge", 0.2486, 0.7514, 0.2626], ["Ge", 0.5014, 0.9986, 0.2626], ["Ge", 0.7486, 0.2514, 0.2626], ["Ge", 0.5014, 0.4986, 0.2626], ["Ge", 0.7486, 0.7514, 0.2626], ["Ge", 0.3736, 0.1236, 0.2187], ["Ge", 0.3736, 0.6236, 0.2187], ["Ge", 0.8736, 0.1236, 0.2187], ["Ge", 0.8736, 0.6236, 0.2187], ["Si", 0.1264, 0.3764, 0.2187], ["Si", 0.1264, 0.8764, 0.2187], ["Si", 0.6264, 0.3764, 0.2187], ["Si", 0.6264, 0.8764, 0.2187], ["Si", 0.2486, 0.9986, 0.1757], ["Si", 0.2486, 0.4986, 0.1757], ["Si", 0.7486, 0.9986, 0.1757], ["Si", 0.7486, 0.4986, 0.1757], ["Ge", 0.0014, 0.2514, 0.1757], ["Ge", 0.0014, 0.7514, 0.1757], ["Ge", 0.5014, 0.2514, 0.1757], ["Ge", 0.5014, 0.7514, 0.1757], ["Ge", 0.1264, 0.1236, 0.1318], ["Ge", 0.3736, 0.3764, 0.1318], ["Ge", 0.1264, 0.6236, 0.1318], ["Ge", 0.3736, 0.8764, 0.1318], ["Ge", 0.6264, 0.1236, 0.1318], ["Ge", 0.8736, 0.3764, 0.1318], ["Ge", 0.6264, 0.6236, 0.1318], ["Ge", 0.8736, 0.8764, 0.1318], ["Ge", 0.0009, 0.0023, 0.0868], ["Ge", 0.2424, 0.2571, 0.0856], ["Ge", 0.9992, 0.5017, 0.0859], ["Ge", 0.2502, 0.7486, 0.0876], ["Ge", 0.4952, 0.008, 0.0877], ["Ge", 0.7502, 0.2473, 0.0873], ["Ge", 0.5022, 0.5023, 0.0863], ["Ge", 0.7432, 0.7516, 0.0876], ["Ge", 0.362, 0.1244, 0.0425], ["Ge", 0.3764, 0.6292, 0.0407], ["Ge", 0.8776, 0.1287, 0.0405], ["Ge", 0.8576, 0.6165, 0.0433], ["Si", 0.1313, 0.3922, 0.039], ["Si", 0.1275, 0.8752, 0.046], ["Si", 0.6251, 0.3699, 0.0451], ["Si", 0.6256, 0.8884, 0.0461], ["Si", 0.2496, 0.9863, 0.001], ["Si", 0.2834, 0.489, 0.995], ["Si", 0.7723, 0.9772, 0.0032], ["Si", 0.7529, 0.4719, 0.0], ["Ge", 0.9839, 0.2837, 0.9982], ["Ge", 0.9858, 0.7561, 0.0079], ["Ge", 0.4814, 0.2649, 0.0018], ["Ge", 0.4744, 0.7974, 0.0025], ["O", 0.053, 0.4727, 0.8986], ["O", 0.6095, 0.6478, 0.7285], ["O", 0.2572, 0.5558, 0.9516], ["Mg", 0.2012, 0.5215, 0.5915], ["O", 0.1499, 0.6827, 0.6771], ["Mg", 0.264, 0.777, 0.8429], ["Mg", 0.3423, 0.4031, 0.7231], ["O", 0.0159, 0.2549, 0.9456], ["Mg", 0.6451, 0.6804, 0.525], ["O", 0.1375, 0.5237, 0.7765], ["O", 0.4023, 0.8775, 0.4602], ["O", 0.2414, 0.3011, 0.483], ["O", 0.1383, 0.1739, 0.788], ["Mg", 0.0625, 0.9439, 0.7682], ["Mg", 0.6317, 0.4208, 0.8988], ["Mg", 0.4124, 0.1321, 0.5712], ["O", 0.5197, 0.5569, 0.892], ["O", 0.3866, 0.0484, 0.7951], ["Mg", 0.9869, 0.7463, 0.6955], ["O", 0.2998, 0.0049, 0.5485], ["O", 0.5255, 0.2138, 0.9522], ["Mg", 0.8047, 0.6599, 0.8629], ["Mg", 0.9423, 0.396, 0.5878], ["Mg", 0.1339, 0.6399, 0.5136], ["Mg", 0.4973, 0.3734, 0.8197], ["Mg", 0.3451, 0.5059, 0.8977], ["O", 0.2823, 0.6689, 0.6015], ["O", 0.7837, 0.4911, 0.8783], ["Mg", 0.0709, 0.5327, 0.6609], ["O", 0.2446, 0.5963, 0.8566], ["O", 0.6532, 0.8879, 0.6472], ["Mg", 0.1975, 0.2741, 0.6592], ["O", 0.5582, 0.2746, 0.8709], ["O", 0.9803, 0.2864, 0.5395], ["O", 0.807, 0.9903, 0.5514], ["Mg", 0.9, 0.8262, 0.931], ["O", 0.9658, 0.8731, 0.6519], ["O", 0.0296, 0.5413, 0.6019], ["O", 0.0114, 0.7119, 0.9561], ["Mg", 0.8095, 0.9283, 0.6788], ["Mg", 0.5718, 0.2526, 0.6975], ["O", 0.1026, 0.1372, 0.4521], ["O", 0.8041, 0.8007, 0.7245], ["Mg", 0.3102, 0.5495, 0.7988], ["O", 0.9539, 0.0375, 0.7257], ["O", 0.9233, 0.3101, 0.7231], ["Mg", 0.3262, 0.9043, 0.7634], ["O", 0.0737, 0.1542, 0.6631], ["O", 0.3143, 0.1692, 0.6262], ["Mg", 0.8247, 0.3465, 0.5183], ["O", 0.4813, 0.6524, 0.6506], ["O", 0.5299, 0.7907, 0.5511], ["Mg", 0.0629, 0.1864, 0.729], ["O", 0.0288, 0.7591, 0.5427], ["O", 0.8639, 0.391, 0.9815], ["Mg", 0.2313, 0.082, 0.8335], ["Mg", 0.3663, 0.8688, 0.9145], ["O", 0.4942, 0.5565, 0.7999], ["O", 0.442, 0.8192, 0.8608], ["O", 0.637, 0.016, 0.8766], ["Mg", 0.6498, 0.5102, 0.7684], ["Mg", 0.8112, 0.0338, 0.7661], ["O", 0.8271, 0.492, 0.5552], ["O", 0.4881, 0.8554, 0.7327], ["Mg", 0.5438, 0.0359, 0.7472], ["Mg", 0.322, 0.0452, 0.6753], ["O", 0.6757, 0.3605, 0.8037], ["O", 0.2185, 0.4422, 0.6456], ["O", 0.9932, 0.383, 0.814], ["Mg", 0.8231, 0.423, 0.6809], ["O", 0.6494, 0.9663, 0.7887], ["O", 0.8682, 0.3772, 0.4545], ["O", 0.6909, 0.7393, 0.8228], ["Mg", 0.1721, 0.3485, 0.7832], ["O", 0.5883, 0.2207, 0.6373], ["Mg", 0.8993, 0.3985, 0.9146], ["O", 0.5712, 0.5533, 0.5649], ["Mg", 0.448, 0.9265, 0.5284], ["O", 0.7151, 0.0165, 0.9589], ["Mg", 0.4549, 0.672, 0.5889], ["Mg", 0.9237, 0.6405, 0.5674], ["O", 0.7729, 0.7325, 0.5704], ["Mg", 0.0841, 0.9846, 0.6805], ["Mg", 0.1962, 0.0552, 0.5975], ["Mg", 0.5721, 0.3906, 0.5454], ["O", 0.5246, 0.7874, 0.9491], ["O", 0.7483, 0.7625, 0.9102], ["O", 0.8347, 0.1729, 0.8033], ["O", 0.2095, 0.2891, 0.7212], ["O", 0.4264, 0.3092, 0.5645], ["O", 0.332, 0.5741, 0.7243], ["Mg", 0.6416, 0.8965, 0.921], ["Mg", 0.7072, 0.2138, 0.8417], ["O", 0.9896, 0.9609, 0.4869], ["Mg", 0.572, 0.5194, 0.6799], ["O", 0.9698, 0.6927, 0.8456], ["Mg", 0.9956, 0.208, 0.8222], ["Mg", 0.9026, 0.7382, 0.784], ["O", 0.3488, 0.3612, 0.7865], ["O", 0.9402, 0.5621, 0.6993], ["Mg", 0.1399, 0.3152, 0.9021], ["Mg", 0.9448, 0.1283, 0.9079], ["O", 0.7918, 0.1775, 0.485], ["Mg", 0.9032, 0.1858, 0.6719], ["Mg", 0.1345, 0.644, 0.9165], ["Mg", 0.0728, 0.5389, 0.8399], ["O", 0.7294, 0.5571, 0.6557], ["O", 0.216, 0.4916, 0.534], ["O", 0.8661, 0.3228, 0.6346], ["Mg", 0.9165, 0.9806, 0.6026], ["O", 0.0513, 0.022, 0.5672], ["Mg", 0.6744, 0.1005, 0.5283], ["Mg", 0.9723, 0.4724, 0.7535], ["Mg", 0.3165, 0.5989, 0.663], ["O", 0.5473, 0.0391, 0.4886], ["O", 0.6756, 0.5099, 0.9598], ["O", 0.3451, 0.0455, 0.8863], ["O", 0.5601, 0.0325, 0.5745], ["O", 0.091, 0.1574, 0.8732], ["Mg", 0.5585, 0.7797, 0.68], ["O", 0.2202, 0.939, 0.6421], ["O", 0.4938, 0.4268, 0.488], ["O", 0.1604, 0.923, 0.8223], ["Mg", 0.9486, 0.1086, 0.5259], ["Mg", 0.3474, 0.3896, 0.5181], ["Mg", 0.0135, 0.8657, 0.8491], ["Mg", 0.1518, 0.9893, 0.9072], ["O", 0.871, 0.8731, 0.9915], ["Mg", 0.7163, 0.5754, 0.5968], ["O", 0.0474, 0.7759, 0.751], ["Mg", 0.7379, 0.2373, 0.6085], ["Mg", 0.6618, 0.1488, 0.9205], ["O", 0.8946, 0.9117, 0.8067], ["Mg", 0.4804, 0.9863, 0.8433], ["O", 0.7647, 0.7771, 0.4862], ["O", 0.2137, 0.0023, 0.7276], ["O", 0.9703, 0.9552, 0.9011], ["Mg", 0.7773, 0.6334, 0.7095], ["Mg", 0.6638, 0.8736, 0.5813], ["O", 0.8045, 0.0777, 0.6376], ["Mg", 0.6552, 0.8047, 0.7631], ["O", 0.3558, 0.8963, 0.9825], ["Mg", 0.4114, 0.2101, 0.9014], ["Mg", 0.6198, 0.6491, 0.9308], ["Mg", 0.6211, 0.0532, 0.6342], ["O", 0.4364, 0.1309, 0.7113], ["Mg", 0.1831, 0.6686, 0.7416], ["Mg", 0.1383, 0.909, 0.5272], ["O", 0.8275, 0.5613, 0.7766], ["Mg", 0.8275, 0.436, 0.8225], ["O", 0.6897, 0.1322, 0.7262], ["O", 0.3792, 0.383, 0.9873], ["Mg", 0.7365, 0.9113, 0.8364], ["O", 0.307, 0.7381, 0.783], ["Mg", 0.1018, 0.377, 0.5098], ["Mg", 0.5311, 0.6752, 0.8438], ["Mg", 0.3038, 0.1565, 0.7531], ["O", 0.4573, 0.3877, 0.6791], ["O", 0.6952, 0.2704, 0.5511], ["O", 0.041, 0.5239, 0.4803], ["O", 0.3059, 0.3394, 0.8921], ["O", 0.8029, 0.2342, 0.8974], ["Mg", 0.4464, 0.6782, 0.7502], ["O", 0.2033, 0.8149, 0.9022], ["O", 0.2119, 0.7743, 0.489], ["Mg", 0.8802, 0.8499, 0.5226], ["O", 0.1766, 0.0443, 0.9642], ["Mg", 0.7655, 0.2725, 0.7539], ["Mg", 0.4364, 0.3042, 0.6269], ["O", 0.6781, 0.3972, 0.7182], ["O", 0.6197, 0.6215, 0.4605], ["Mg", 0.1728, 0.7822, 0.6269]]}, "definitions": "The barrier for holes is the channel's valence edge less the insulator's, and that for electrons is the insulator's conduction edge less the channel's. By our own rule, the glass's valence edge passes over one filled level for every 20 anions, which in oxides usually puts it 0.2 to 0.7 eV under the highest, and with nitrogen can put it further. Its conduction edge passes over up to as many empty levels that are spread over fewer than ten atoms.", "run_times": ["r²SCAN and HSE06 on the channel's crystal in our DFT code (8 atoms): 227 s on 16 vCPUs (AMD EPYC).", "melt, quench and vibrations of the glass with PET-MAD, 6 runs (132 atoms): 2,167 to 2,276 s each on 4 vCPUs (AMD EPYC).", "r²SCAN relaxation of the glass in our DFT code, 6 runs (132 atoms): 111 to 925 s each on 16 vCPUs (AMD EPYC, Intel Xeon).", "levels of the glass in our DFT code, once with HSE06 and twice with dielectric-dependent PBE0, 6 runs (132 atoms): 323 to 548 s each on 16 vCPUs (AMD EPYC).", "melt and quench of the insulator on the channel with PET-MAD, 10 runs (260 atoms): 792 to 1,871 s each on 16 vCPUs (AMD EPYC, Intel Xeon).", "r²SCAN relaxation of the stack in our DFT code, 10 runs (260 atoms): 180 to 629 s each on 16 vCPUs (AMD EPYC, Intel Xeon)."]}